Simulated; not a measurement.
{"formula": "BaBe2MnF8", "space_group": "C2/m", "property": "refractive index and optical absorption", "method": {"name": "r²SCAN+U by independent particles, moved to HSE06's gap, without excitons, local fields, phonons or spin–orbit coupling", "program": "dft", "known_error": "We have no test on magnets, and in our tests on 54 other crystals with direct gaps over 1.2 eV, it missed the refractive index measured below the gap by 3% on average."}, "notes": ["In a magnet one shift for all transitions is crude, and those within an ion's own shell, which colour many such crystals, are missing.", "The onsets share the error of HSE06's gap. We have no test on such salts of divalent manganese, and in our tests on ten ionic halides without moments, to which it gave 4 to 6 eV, HSE06 was 1.1 to 2.6 eV narrower than the measured band gap.", "The remaining notes are on the crystal's structure and ground state.", "In our tests on five chlorides and bromides, the gap in r²SCAN with a U was up to 1.5 eV too narrow. We have tested no fluoride, whose gap may be several eV too narrow.", "r²SCAN+U can choose the wrong magnetic order, or give one to a crystal that really has none."], "caution": "Some of these results are doubtful; see the notes after them.", "structure": {"cell": {"a": 8.117, "b": 5.319, "c": 7.844, "beta": 94.68}, "sites": [["Ba", "2a", 0, 0, 0], ["Be", "4i", 0.3783, 0, 0.7206], ["Mn", "2c", 0, 0, 0.5], ["F", "4i", 0.2482, 0, 0.5709], ["F", "4i", 0.3139, 0, 0.9035], ["F", "8j", 0.0134, 0.2595, 0.2897]], "relaxed_in": "r²SCAN+U (U = 1.7 eV on Mn)", "starting_structure": "a calculated one from the Alexandria database"}, "values": {"refractive_index_at_long_wavelengths": 1.42, "electronic_permittivity": 2.0, "refractive_index_at_589_nm": 1.42, "refractive_index_at_589_nm_by_polarisation": {"along a": 1.42, "along b": 1.42, "perpendicular to the ab plane": 1.43}, "birefringence_at_long_wavelengths": 0.016, "birefringence_at_589_nm": 0.016, "abbe_number": 100, "onset_of_direct_absorption_at_1_per_μm_eV": 7.62, "onset_above_band_gap_eV": 1.78, "onset_of_direct_absorption_at_10_per_μm_eV": 9.69, "direct_absorption_at_589_nm_per_μm": 0, "efficiency_of_an_ideal_solar_cell_0.5_μm_thick_by_direct_absorption_percent": 0.0}, "ground_state": {"method": "r²SCAN+U", "program": "dft", "energy_above_hull_meV_per_atom": 36, "magnetic_order": "ferromagnetic", "kind_of_order_is_decided_in_this_method": false}, "notes_on_the_results": {"notes": ["Every transition is moved up by 1.14 eV, which makes the least direct gap 5.94 eV, as in HSE06. The band gap in HSE06 is 5.84 eV, and without phonons nothing is absorbed between the two.", "The transition across r²SCAN+U's least direct gap, at Γ, is forbidden or nearly so: its Kane energy 2|p|²/m is under 0.01 eV. No transition at that point up to 3.0 eV higher has a mean Kane energy of 1 eV.", "Direct absorption that is under 1 per μm, but can still matter in a thick piece, begins at the least direct gap of 5.94 eV.", "Some polarisation reaches 1 per μm at 7.21 eV, but from 7.26 to 7.52 eV none does, and only at 8.82 eV do they all. The first polarisation lies perpendicular to the ab plane and the last perpendicular to the bc plane, 86° apart. In between, the strongest absorption falls back to 0.51 per μm, at 7.34 eV.", "Up to 13 eV, the mean ε₂, smoothed by 0.1 eV, has a peak of 1.7 at 11.7 eV.", "A weaker band lies below the main absorption, and the onset at 1 per μm may be either's.", "The remaining notes are on the crystal's structure and ground state.", "The magnetic order is undecided, since the lowest states are too close to rank with confidence.", "The gap depends on the order: in r²SCAN+U and on the same k-points, another state, with opposed spins and no net moment, has a gap that is 0.12 eV wider."]}, "run_times": {"this_property": ["HSE06 single point with band energies (12 atoms, 30 k-points, bands at 4 k-points, spin-polarised): 16 s on 16 vCPUs (Intel Xeon).", "r²SCAN+U single point with independent-particle optics (12 atoms, 240 k-points, 92 bands, k·p interpolation between the k-points, spin-polarised): 32 s on 16 vCPUs (AMD EPYC).", "r²SCAN+U single point with independent-particle optics (12 atoms, 240 k-points, 1 k-point for the optics, 34 empty bands, spin-polarised): 23 s on 16 vCPUs (Intel Xeon).", "Together these used 19 vCPU-minutes."]}}